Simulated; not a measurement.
{"property": "capture of carriers at a defect's level", "host": "wurtzite GaN", "formula": "GaN", "space_group": "P6_3mc", "defect": "Ca on a site of Ga next to an interstitial F", "symbol": "Ca_Ga–F_i", "level": "(-1/-2)", "series": ["Capture at the levels of Ca_Ga–F_i in wurtzite GaN", "Capture at the (-1/-2) level of Ca_Ga in wurtzite GaN, alone and with a neighbouring defect", "Capture at the (-1/-2) level of F_i in wurtzite GaN, alone and with a neighbouring defect"], "method": "Every value is calculated by DFT, and not measured, in our plane-wave PAW DFT code. Each is under its method's name: the screened hybrid HSE06; DD-r²SCAN, which is r²SCAN with a share of 1/ε∞ = 0.184 of unscreened exact exchange; the middle-range hybrid HISS; or plain r²SCAN, whose gap is too narrow. The cell has 156 sites, on r²SCAN's lattice, with one mean-value k-point and smooth cutoffs centred on 510 eV (HSE06 and HISS) and 570 eV (DD-r²SCAN and r²SCAN). Each charge's start came from a search of many sites, shapes and spins in r²SCAN and HSE06, on an earlier build. HSE06 relaxed those starts. To find two states that a downhill path joins, one charge's structure is then given the other charge and relaxed. Each method relaxed both states at those spins, and followed each along the line through the minima, with closed shells kept unpolarised. Lower electronic states were searched for at both minima's structures, and not at the other points. The points take a looser SCF tolerance than the default, which moved a test's energy by under 0.2 meV. Where the carrier leaves its orbital on the defect, the difference of the two curves is extended as a straight line. Levels have Kumagai and Oba's correction (Phys. Rev. B 89, 195205), and count from that method's own band edges. The ions beyond the cell are added, as a second vibration that a point charge displaces, to the relaxation energies, Huang–Rhys factors, light, barriers and cross-sections. Cross-sections follow Alkauskas, Yan and Van de Walle (Phys. Rev. B 90, 075202), on each method's anharmonic curves. All take HSE06's electron–phonon coupling with the bands within 26 meV of the edge, uncorrected for the cell's charge, and a point charge's Sommerfeld factor at HSE06's harmonic mean mass. That analysis is by our own code. There is no spin–orbit coupling, dispersion term, vibrational entropy or narrowing of the gap by vibrations.", "lab_check": {"result": "This kind missed most of the marks that were set before it was compared with measurements. Only its levels passed. The figures are HSE06's, mostly for Si, Ge and GaN, and no gate oxide or silicon nitride was checked.", "levels": "Passed in HSE06 and DD-r²SCAN, and missed in the other two. 55 of 57 were found, and missed by 0.13 eV on average (10% of the gap), and by up to 0.67. DD-r²SCAN's missed by 0.13, HISS's by 0.18 and r²SCAN's by 0.28. Differences within a host missed by 0.14 eV, which is 90% of their mean size, though those over 0.2 eV had the right sign in 93% of pairs. The only three in oxides (Ga₂O₃ and ZnO) were all about 0.4 eV too shallow (34 to 71% of their depth). HSE06's gaps of GaN and AlN are 8% too narrow, and the other hybrids' 5 to 16% too wide. Oxides' gaps may be further off.", "relaxation_energies": "Missed. 20 were too large by 0.17 eV on average (53% of the measured mean), as an offset and not a factor, and the other hybrids' were larger still. In GaN about 0.07 eV of that comes from how the measured ones are defined. Changes within a host were good to 28%, and those over 0.1 eV had the right sign in 96% of pairs. Ten phonon energies were 37% too low, largely as they leave out the ions beyond the cell.", "light": "Missed. All 16 energies were too low, by 0.45 eV on average (17%; DD-r²SCAN's missed by 12% and HISS's by 11%) and by up to 1.3 in ZnO, though changes over 0.2 eV within a host all had the right sign. Ten widths in GaN were within 11% on average, but their order was unreliable.", "cross_sections": "Missed badly. 30 of 44 got a value. The 16 that release under three times their relaxation energy were off by a median factor of 10, and by up to 10⁵. The other 14 were off by a median factor of about 6,000, and by up to 10¹⁰ or more, nearly all too low, as were all 7 at attractive centres.", "barriers": "Missed. The cross-sections' own had a value for only 11, which missed by 0.02 eV on average, or as much as their size. Of the 16 classical barriers on the curves, 8 were under 0.1 eV, and the rest were 0.12 to 2.3 eV. So a high barrier or a small cross-section here doesn't show that the real capture is slow."}, "known_error": "A random sample, of 69 levels of 25 defects, was repeated in HSE06 in a cell about twice as large, at one k-point. In gaps over 2 eV the levels moved by 0.3% of the gap on average, the relaxation energies by 1.5% of their mean and the barriers by 5% of theirs. In narrower gaps those were 1.3%, 7% and 27%, the last mostly in a few cases. Cross-sections typically moved under twofold, but at worst by over 10⁵ (in Ge). By the later, fuller set of those repeats, about one in nine distances between the minima, and one in seven Huang–Rhys factors, moved by 10% or more. Searching 26 crossings in all coordinates changed their barriers by about 20% of their mean, and lowered 5 by over 0.1 eV. In a small cell, VASP's HSE06 repeated 172 sums of the two relaxation energies to 0.3% of their mean in the wider gaps, and to 0.5% in the narrower. In one more it ended in another electronic state, and was 55% higher. A barrier that rests on an extended curve is rough. Searching 61 defects again, with three times the random moves, found a lower state at 7 of their 183 stable charges (4%).", "definitions": "Q is the mass-weighted distance along the straight line from the higher charge's minimum (x = 0) to the lower's (x = 1). A charge's relaxation energy is its energy at the other's structure above its own minimum. Its phonon energy is from the cell's curvature along Q about that minimum, and its Huang–Rhys factor counts the phonons in its relaxation. A barrier on the curves is the least classical energy at which the two states meet, with the carrier at its band's edge. Tunnelling or a crossing off the line can make a real activation energy far lower, and a repulsive centre's field adds to it. Marcus's is (released − λ)²/4λ, for the mean relaxation energy λ, where the two are within twofold. A capture is inverted if it releases more than the final charge's relaxation energy. Light's energies are vertical ones, between the level and that band's edge. They're given where they lie in the gap and both charges keep the carrier on the defect, and don't show that it glows. A width is at half height, for a Gaussian. It takes one vibration along the line for all those in the cell, and so is narrower than they would give wherever soft and stiff ones both take part. A cross-section is for direct capture by many phonons alone, into one final structure, and is the coefficient over √(3kT/m), with the density-of-states mass. It leaves out capture through excited or hydrogen-like states, other vibrations, Auger capture and light, so a real one can be far larger. The carrier is taken to be in its band, though many oxides trap holes by themselves. A host's atom between the sites, with an empty site beside it, has sometimes just swung aside by about 1 Å, with its bonds whole. A small v is a vacancy.", "notes_with_values_in_HSE06_unless_they_name_another_method": ["Some of these results are doubtful; see the notes after them."], "band_gap_eV": {"HSE06": 3.21, "DD-r²SCAN": 3.69, "HISS": 4.06, "r²SCAN": 2.36}, "level_above_valence_band_eV": {"HSE06": 1.35, "DD-r²SCAN": 1.63, "HISS": 1.75, "r²SCAN": 0.89}, "distance_between_the_minima_u½Å": {"HSE06": 2.18, "DD-r²SCAN": 2.17, "HISS": 2.19, "r²SCAN": 1.96}, "longest_move_of_an_atom_Å": {"HSE06": 0.18, "DD-r²SCAN": 0.17, "HISS": 0.17, "r²SCAN": 0.16}, "part_of_each_relaxation_energy_from_ions_beyond_the_cell_eV": 0.14, "states": [{"charge": -1, "net_spin_μB": 1, "structure_in_HSE06": "One F lies between the sites, with 4 Ga at 2.00 to 2.51 Å, 1 Ca at 2.19 Å and 5 N at 2.25 to 2.54 Å. One Ca lies on a 4-fold site of Ga, with 1 F at 2.19 Å and 4 N at 2.22 to 2.40 Å. Those two atoms are 2.19 Å apart.", "relaxation_energy_eV": {"HSE06": 0.62, "DD-r²SCAN": 0.69, "HISS": 0.82, "r²SCAN": 0.35}, "phonon_energy_meV": {"HSE06": 32, "DD-r²SCAN": 33, "HISS": 34, "r²SCAN": 28}, "Huang_Rhys_factor": {"HSE06": 17.0, "DD-r²SCAN": 18.0, "HISS": 21.0, "r²SCAN": 9.1}}, {"charge": -2, "net_spin_μB": 0, "structure_in_HSE06": "One F lies between the sites, with 5 Ga at 2.02 to 2.57 Å, 1 Ca at 2.28 Å and 6 N at 2.32 to 2.52 Å. One Ca lies on a 4-fold site of Ga, with 4 N at 2.24 to 2.27 Å and 1 F at 2.28 Å. Those two atoms are 2.28 Å apart. Only an atom's twelve nearest neighbours are counted, and others may be as near as the last.", "relaxation_energy_eV": {"HSE06": 0.86, "DD-r²SCAN": 0.87, "HISS": 0.95, "r²SCAN": 0.7}, "phonon_energy_meV": {"HSE06": 36, "DD-r²SCAN": 37, "HISS": 38, "r²SCAN": 35}, "Huang_Rhys_factor": {"HSE06": 21.0, "DD-r²SCAN": 21.0, "HISS": 22.0, "r²SCAN": 17.0}}], "electron_capture": {"reaction": "Ca_Ga–F_i(-1) + e⁻ → Ca_Ga–F_i(-2)", "centre": "repulsive", "energy_released_eV": {"HSE06": 1.86, "DD-r²SCAN": 2.06, "HISS": 2.31, "r²SCAN": 1.47}, "Marcus's_barrier_eV": {"HSE06": 0.43, "DD-r²SCAN": 0.52, "HISS": 0.57, "r²SCAN": 0.42}, "emitted_light_eV": {"HSE06": 1.01, "DD-r²SCAN": 1.19, "HISS": 1.36, "r²SCAN": 0.77}, "its_width_at_0_K_eV": {"HSE06": 0.47, "DD-r²SCAN": 0.47, "HISS": 0.5, "r²SCAN": 0.45}, "absorbed_light_that_frees_the_carrier_eV": {"HSE06": 2.49, "DD-r²SCAN": 2.75, "HISS": 3.13, "r²SCAN": 1.83}, "direct_multiphonon_cross_section_at_300_K_cm²": {"HSE06": 1.4e-21, "DD-r²SCAN": 1.5e-22, "HISS": 2.5e-23, "r²SCAN": 1e-20}, "its_range_among_the_hybrids_in_decades": 1.7, "in_HSE06": {"coupling_eV_per_u½Å": 0.0056, "coupling_taken_at": "Ca_Ga–F_i(-1)", "Sommerfeld_factor_at_300_K": 0.034, "coefficient_at_300_K_cm³_per_s": 3.5e-14, "cross_section_cm²": {"150 K": 7.6e-23, "450 K": 8.9e-21}, "its_activation_energy_near_300_K_eV": 0.12}}, "hole_capture": {"reaction": "Ca_Ga–F_i(-2) + h⁺ → Ca_Ga–F_i(-1)", "centre": "attractive", "energy_released_eV": {"HSE06": 1.35, "DD-r²SCAN": 1.63, "HISS": 1.75, "r²SCAN": 0.89}, "barrier_rests_on_an_extended_curve_in": "HSE06, DD-r²SCAN, HISS and r²SCAN", "barrier_on_the_curves_eV": {"HSE06": "0.1 to 0.6, by where the extension begins", "DD-r²SCAN": "0.3 to 0.7, by where the extension begins", "r²SCAN": "0.2 to 0.4, by where the extension begins"}, "Marcus's_barrier_eV": {"HSE06": 0.13, "DD-r²SCAN": 0.23, "HISS": 0.21, "r²SCAN": 0.06}, "emitted_light_eV": {"HSE06": 0.73, "DD-r²SCAN": 0.94, "HISS": 0.93, "r²SCAN": 0.54}, "its_width_at_0_K_eV": {"HISS": 0.43, "r²SCAN": 0.29}, "absorbed_light_that_frees_the_carrier_eV": {"HSE06": 2.21, "DD-r²SCAN": 2.5, "HISS": 2.7, "r²SCAN": 1.59}, "doubts_on_the_cross_section": "An attractive centre often captures much faster through its hydrogen-like states.", "direct_multiphonon_cross_section_at_300_K_cm²": {"HISS": 4.1e-16}, "in_HSE06": {"coupling_eV_per_u½Å": 0.034, "coupling_taken_at": "Ca_Ga–F_i(-1)", "Sommerfeld_factor_at_300_K": 23.0}}, "agreement_between_methods": {"the_level_lies": {"in the gap's lower half": "HSE06, DD-r²SCAN, HISS and r²SCAN"}, "the_electron's_capture_is": {"inverted": "HSE06, DD-r²SCAN, HISS and r²SCAN"}, "the_hole's_capture_is": {"inverted": "HSE06, DD-r²SCAN, HISS and r²SCAN"}, "range_of_λ_among_the_hybrids_as_percent_of_its_mean": 18}, "atoms_in_HSE06": {"orbital_that_takes_the_carrier": "By Löwdin's projections at x = 0.5 and one k-point, which can make like atoms differ, it has 67% on N3 (mostly p) and 8% on N7 (mostly p), and 4% on the half of the atoms that is furthest from the defect.", "bonds_and_near_distances_that_change_most_Å_from_-1_to_-2": ["N3–Ca1 2.404 → 2.266", "Ga3–F1 2.189 → 2.069", "Ga2–F1 2.129 → 2.021", "Ga1–N3 2.038 → 1.934", "F1–Ca1 2.188 → 2.276", "Ga4–N3 1.973 → 1.899"], "columns": "atom | place at x = 0, in Å from the defect's middle | move to x = 1, in Å | moments at x = 0 and 1, in μB | Bader charges likewise", "nearest_atoms": ["F1 | -0.04 -0.80 -0.75 | 0.13 -0.07 -0.10 | 0.04 0.00 | -0.85 -0.86", "Ca1 | 0.04 0.80 0.75 | 0.06 -0.01 -0.03 | 0.05 0.00 | 1.48 1.47", "Ga1 | -1.54 -0.08 -1.86 | 0.00 0.01 0.12 | 0.01 0.00 | 1.75 1.74", "Ga2 | 1.71 -0.05 -1.71 | 0.02 -0.02 -0.02 | 0.00 0.00 | 1.73 1.74", "Ga3 | 0.09 -2.76 -1.71 | 0.01 0.02 0.00 | 0.00 0.00 | 1.74 1.75", "N1 | 0.09 2.93 0.14 | 0.00 0.02 -0.01 | 0.00 0.00 | -1.74 -1.74", "N2 | 0.08 0.87 3.00 | 0.00 0.00 0.00 | 0.00 0.00 | -1.75 -1.74", "N3 | -2.04 -0.24 0.11 | 0.14 0.09 0.06 | 0.69 0.00 | -1.28 -1.72", "N4 | 2.02 -0.12 0.19 | 0.06 -0.03 -0.02 | 0.01 0.00 | -1.71 -1.72", "N5 | 0.10 -2.89 0.28 | -0.01 0.01 0.01 | 0.00 0.00 | -1.65 -1.66", "N6 | 0.09 0.96 -2.41 | 0.01 0.01 0.01 | 0.01 0.00 | -1.68 -1.68", "Ga4 | -1.55 -2.00 0.85 | -0.01 0.10 -0.02 | 0.02 0.00 | 1.69 1.68", "N7 | -4.75 -0.04 0.21 | -0.06 0.01 0.01 | 0.09 0.00 | -1.65 -1.69"]}, "curves_in_HSE06": {"columns": "x | Q in u½Å | the cell's energy in eV above its own minimum, of Ca_Ga–F_i(-1) | of Ca_Ga–F_i(-2). Brackets mark a point that the curve leaves out, as one charge's electrons are changing their state there or before it, and a dash one that wasn't obtained.", "points": ["-2.14 | -4.66 | 2.590 | (6.108)", "-1.56 | -3.40 | 1.395 | 4.302", "-1.02 | -2.22 | 0.599 | 2.769", "-0.50 | -1.09 | 0.143 | 1.569", "0.00 | 0.00 | 0.000 | 0.715", "0.25 | 0.55 | 0.036 | 0.406", "0.50 | 1.09 | 0.140 | 0.182", "0.75 | 1.64 | 0.303 | 0.046", "1.00 | 2.18 | (0.478) | 0.000", "1.44 | 3.13 | (0.685) | 0.144", "1.89 | 4.12 | (1.143) | 0.606", "2.34 | 5.11 | – | 1.406", "2.81 | 6.14 | – | 2.607"]}, "host_crystal": {"primitive_cell_Å": ["3.1839 0.0000 0.0000", "-1.5920 2.7574 0.0000", "0.0000 0.0000 5.1846"], "supercell_matrix": [[3, -1, 1], [-2, -3, 2], [1, -2, -2]], "nearest_image_Å": 12.6, "means_over_directions_in_r²SCAN": {"optical_permittivity": 5.43, "static_permittivity": 9.95, "mean_longitudinal_optical_phonon_meV": 91}, "masses_of_one_band_and_valley_in_HSE06": {"electron": {"density_of_states": 0.2, "harmonic_mean": 0.2}, "hole": {"density_of_states": 1.4, "harmonic_mean": 0.51}}}, "notes_on_the_results": {"notes_with_values_in_HSE06_unless_they_name_another_method": ["This Ca_Ga–F_i(-2) lies 0.04 eV above the lowest that was found at that charge. The level between the two charges' lowest states is at 1.31 eV from the valence band's edge.", "In HSE06 and DD-r²SCAN the range of the hole's barrier includes an extension from a point at which two orbitals seem to mix, which tends to be too high.", "In HSE06 and DD-r²SCAN the carrier changes its orbital on the defect between the minima. The curves keep to one orbital, so barriers beyond that change are less sure."]}, "run_times": ["HSE06 relaxation and search for lower electronic states in our DFT code, 3 runs (157 atoms): 24 to 27 s each on one H100.", "HSE06 in our DFT code: both charges' relaxations, the points of both curves, and the searches for lower electronic states (157 atoms): 258 s on one H100.", "HSE06 relaxation of the perfect supercell, and band edges in the primitive cell, in our DFT code (156 atoms): 16 s on one H200.", "HSE06 electron–phonon couplings with the band edges in our DFT code (157 atoms): 136 s on one H100.", "DD-r²SCAN in our DFT code: both charges' relaxations, the points of both curves, and the searches for lower electronic states (157 atoms): 309 s on one H100.", "DD-r²SCAN relaxation of the perfect supercell, and band edges in the primitive cell, in our DFT code (156 atoms): 23 s on one H200.", "HISS in our DFT code: both charges' relaxations, the points of both curves, and the searches for lower electronic states (157 atoms): 225 s on one H100.", "HISS relaxation of the perfect supercell, and band edges in the primitive cell, in our DFT code (156 atoms): 27 s on one H200.", "r²SCAN in our DFT code: both charges' relaxations, the points of both curves, and the searches for lower electronic states (157 atoms): 958 s on 32 vCPUs (AMD EPYC 9755).", "r²SCAN relaxation of the perfect supercell, and band edges in the primitive cell, in our DFT code (156 atoms): 24 s on 32 vCPUs (AMD EPYC)."]}